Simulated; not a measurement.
{"formula": "Y5ZrZn6", "space_group": "Cmmm", "property": "Bader charges", "method": {"name": "r²SCAN, with Bader's analysis of the density", "program": "our DFT code", "known_error": "In our tests on over 100 crystals, our DFT code's and VASP's mean charges of an element differed by 0.01 e in the median, and by about 0.3 e at most, in perchlorates, where our DFT code's match a calculation with all the electrons."}, "notes": ["Sites are numbered by element in the order of the structure's list, and are given only where an element's atoms differ by 0.05 e or more.", "A Bader charge is not an oxidation state: in a salt it's usually smaller, and in an alloy it also counts how the atoms share the space.", "Our own script averages the atoms' charges, and gives any maximum of the density on a bond between two like atoms of a non-metal or metalloid to those atoms.", "Electrons between the atoms, as in an electride, count as an atom's unless the density has a maximum there.", "The remaining notes are on the crystal's structure and ground state.", "r²SCAN can give a metal moments that are too large, or that the real one lacks, and can choose the wrong order."], "values": {"mean_charges_e": {"Y": 1.47, "Zr": 1.02, "Zn": -1.39}, "charges_of_unlike_sites_e": {"Zn1": -1.28, "Zn2": -1.45}, "mean_basin_volumes_Å3": {"Y": 17.3, "Zr": 19.3, "Zn": 26.0}}, "structure": {"cell": {"a": 4.975, "b": 14.977, "c": 7.035}, "sites": [["Y", "2a", 0, 0, 0], ["Y", "4i", 0, 0.3303, 0], ["Y", "4j", 0, 0.3346, 0.5], ["Zr", "2d", 0, 0, 0.5], ["Zn", "4l", 0, 0.5, 0.2591], ["Zn", "8n", 0, 0.1605, 0.2596]], "relaxed_in": "r²SCAN", "starting_structure": "a calculated one from the Alexandria database"}, "ground_state": {"method": "r²SCAN", "program": "our DFT code", "energy_above_hull_meV_per_atom": 25, "magnetic_order": "antiferromagnetic"}, "run_times": {"this_property": ["Our DFT code, r²SCAN single point with Bader charges (24 atoms, 210 k-points, spin-polarised): 4.0 min on 16 vCPUs (AMD EPYC)."]}}